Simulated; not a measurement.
{"formula": "C11H12ClNO3", "space_group": "P-1", "property": "band gap", "method": {"name": "HSE06, without phonons or spin–orbit coupling, but for the values that name the coupling", "program": "dft", "known_error": ""}, "notes": ["HSE06's band edges were sought on its k-mesh, at points where the ground state's bands lie at or near their edges, and where its own levels pointed to a narrower gap. So a place that symmetry doesn't fix is usually taken from those bands, and is only rough.", "Coordinates of k are in the reciprocal axes of the conventional cell."], "structure": {"cell": {"a": 6.731, "b": 8.732, "c": 9.447, "alpha": 74.4, "beta": 83.33, "gamma": 82.62}, "sites": [["C", "2i", 0.0331, 0.1956, 0.4733], ["C", "2i", 0.0837, 0.2988, 0.6781], ["C", "2i", 0.1071, 0.6172, 0.3308], ["C", "2i", 0.1526, 0.2058, 0.5796], ["C", "2i", 0.1571, 0.7205, 0.5321], ["C", "2i", 0.1986, 0.1506, 0.9239], ["C", "2i", 0.213, 0.3024, 0.7959], ["C", "2i", 0.2286, 0.6264, 0.436], ["C", "2i", 0.258, 0.3136, 0.0917], ["C", "2i", 0.2718, 0.4537, 0.9554], ["C", "2i", 0.3228, 0.1616, 0.0439], ["H", "2i", 0.0408, 0.144, 0.9666], ["H", "2i", 0.0849, 0.1251, 0.3956], ["H", "2i", 0.1027, 0.3129, 0.1407], ["H", "2i", 0.1591, 0.5427, 0.2565], ["H", "2i", 0.2178, 0.5666, 0.9824], ["H", "2i", 0.25, 0.0454, 0.8828], ["H", "2i", 0.3016, 0.1412, 0.5861], ["H", "2i", 0.3543, 0.3244, 0.1731], ["H", "2i", 0.371, 0.3068, 0.7496], ["H", "2i", 0.3757, 0.5604, 0.444], ["H", "2i", 0.428, 0.4601, 0.9066], ["H", "2i", 0.4828, 0.1549, 0.0065], ["O", "2i", 0.1494, 0.4413, 0.8466], ["O", "2i", 0.2209, 0.8102, 0.7296], ["O", "2i", 0.4559, 0.6589, 0.6415], ["N", "2i", 0.2857, 0.7304, 0.6421], ["Cl", "2i", 0.2997, 0.9874, 0.2002]], "relaxed_in": "r²SCAN+rVV10", "starting_structure": "a measured one from the Crystallography Open Database"}, "values": {"band_gap_eV": 3.55, "gap_type": "indirect", "valence_top_at": "zone-boundary point k = (0, 0.5, 0.5)", "conduction_bottom_at": "near k = (0.4, −0.33, 0.39)", "least_direct_gap_eV": 3.61, "least_direct_gap_at": "zone-boundary point k = (0, 0.5, 0.5)", "band_gap_with_spin_orbit_eV": 3.55}, "ground_state": {"method": "r²SCAN+rVV10", "program": "dft", "energy_above_hull_meV_per_atom": 343, "band_gap_eV": 2.63, "magnetic_order": "none"}, "notes_on_the_results": {"notes": ["Spin–orbit coupling doesn't change the gap in r²SCAN on this structure, and so is taken not to change HSE06's."]}, "run_times": {"this_property": ["HSE06 single point with band energies (56 atoms, 18 k-points, bands at 9 k-points): 31 s on 32 vCPUs (AMD EPYC).", "r²SCAN single point, 2 runs (56 atoms): 7 s (18 k-points) and 18 s (80 k-points) on 16 vCPUs (AMD EPYC).", "r²SCAN single point with band energies, 3 runs (56 atoms, 18 k-points): from 11 s (bands at 30 k-points) to 20 s (bands at 94 k-points) on 16 vCPUs (AMD EPYC), summing to 49 s.", "r²SCAN+SOC single point with band energies (56 atoms, 18 k-points, with a search for the band edges over many further k-points): 24 s on 16 vCPUs (AMD EPYC).", "Together these used 43 vCPU-minutes.", "Of these, the runs added for a study of the band edges with spin–orbit coupling (methods run: r²SCAN, r²SCAN+SOC) used 26 vCPU-minutes.", "A calculation may also rest on runs that weren't added for it."]}}